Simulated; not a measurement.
{"formula": "TaCr3Al2C2", "space_group": "P3m1", "property": "altermagnetism and spin splitting", "method": {"name": "r²SCAN", "program": "dft", "known_error": "Its classing of a given order agreed with a second analysis for all 137 antiferromagnets in our tests, so it is as sure as the calculated order and structure."}, "notes": ["The values leave out spin–orbit coupling.", "The remaining notes are on the crystal's structure and ground state.", "r²SCAN puts the magnetic metals Cr, Fe and Co too low in energy beside many of their compounds, so one that has been made can seem unstable, most of all where that element is among its competing phases.", "r²SCAN can give a metal moments that are too large, or that the real one lacks, and can choose the wrong order."], "caution": "The crystal's structure or ground state is in some doubt; see the notes after the results.", "values": {"is_altermagnet": false, "largest_spin_moment_within_a_sphere_μB": 1.53}, "structure": {"cell": {"a": 2.929, "c": 13.09}, "sites": [["Ta", "1a", 0, 0, 0], ["Cr", "1a", 0, 0, 0.3332], ["Cr", "1b", "1/3", "2/3", 0.4961], ["Cr", "1b", "1/3", "2/3", 0.8166], ["Al", "1a", 0, 0, 0.6549], ["Al", "1b", "1/3", "2/3", 0.1753], ["C", "1c", "2/3", "1/3", 0.4139], ["C", "1c", "2/3", "1/3", 0.8962]], "relaxed_in": "r²SCAN", "starting_structure": "a calculated one from the Open Quantum Materials Database"}, "ground_state": {"method": "r²SCAN", "program": "dft", "energy_above_hull_meV_per_atom": 92, "magnetic_order": "antiferromagnetic"}, "notes_on_the_results": {"notes": ["In the calculated order, spins are opposed in 2/3 of the Cr1–Cr2 pairs at 2.72 Å and in 2/3 of the Cr1–Cr1 pairs at 2.93 Å. An element's sites are numbered as they come in the structure. The real crystal's pattern can be another.", "It isn't an altermagnet, since a translation takes one spin's atoms to the other's, which makes the two spins' bands the same at every k-point. None of the orders that were searched is one.", "The remaining notes are on the crystal's structure and ground state.", "In its magnetic order, a distortion strains the crystal by up to 0.6% and shifts atoms by up to 0.04 Å, which is averaged out in the structure that is given."]}}